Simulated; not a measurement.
{"formula": "Cs2TlPb2F7", "space_group": "C2/m", "property": "spin–orbit splittings at the band edges", "method": {"name": "r²SCAN with spin–orbit coupling", "program": "dft", "known_error": "In our tests on 11 semiconductors with no atom heavier than tellurium, r²SCAN's split-off energies were typically 5% under the measured ones (in Carrier and Wei, arXiv:cond-mat/0403409), while its gaps are usually too narrow, and its spin splittings have had only one test against measurement (Sakano et al., arXiv:1205.3005)."}, "notes": ["The bands, and so the gap, were made self-consistent with spin–orbit coupling, with no atom moved.", "The crystal has an inversion, which with time reversal keeps every level twofold, so no band's spins are split.", "Coordinates of k are in the reciprocal axes of the conventional cell.", "The remaining notes are on the crystal's structure and ground state.", "Without spin–orbit coupling, the gap in r²SCAN of a halide of Tl or Pb is typically about 10% too narrow.", "With spin–orbit coupling a gap in r²SCAN is usually too narrow, so it needn't be nearer the real one than the gap without."], "values": {"r²SCAN_gap_without_the_coupling_eV": 3.38, "r²SCAN_gap_with_the_coupling_eV": 3.08, "valence_top_at": "zone-boundary point k = (0, 1, 0)", "conduction_bottom_at": "zone-boundary point k = (0.5, 0.5, −0.5)", "valence_spin_splitting_meV": 0, "valence_spin_splitting_coefficient_α_eV_Å": 0, "conduction_spin_splitting_meV": 0, "conduction_spin_splitting_coefficient_α_eV_Å": 0}, "structure": {"cell": {"a": 6.369, "b": 7.051, "c": 12.578, "beta": 103.27}, "sites": [["Cs", "4i", 0.1875, 0, 0.3722], ["Tl", "2a", 0, 0, 0], ["Pb", "4i", 0.4085, 0, 0.8073], ["F", "2b", 0, 0.5, 0], ["F", "4i", 0.2757, 0, 0.6064], ["F", "8j", 0.129, 0.2021, 0.8214]], "relaxed_in": "r²SCAN", "starting_structure": "a calculated one from the Alexandria database"}, "ground_state": {"method": "r²SCAN", "program": "dft", "energy_above_hull_meV_per_atom": 60, "magnetic_order": "none"}, "notes_on_the_results": {"notes": ["Without the coupling, neither edge is a threefold level that lies clear of the other bands, so no split-off energy is given."]}, "run_times": {"this_property": ["r²SCAN+SOC single point with band energies (12 atoms, 48 k-points, with a search for the band edges over many further k-points): 22 s on 16 vCPUs (Intel Xeon)."]}}